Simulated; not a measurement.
{"material": "amorphous SiO₂/largely crystalline HfO₂ with an oxide layer of 75% Eu and 25% U", "family": "dipole layers between amorphous silica and largely crystalline hafnia", "design": {"dopant": "Eu", "codopant": "U", "share": 25}, "added_cations_1e14_per_cm2": {"Eu": 5.44, "U": 1.81}, "method": "Learned potentials made this structure. NEP89 quenched the two films, and PET-MAD relaxed them, and then, with every mass set to 25 u, melted the middle of the stack at 5000 K, held it at 3200 K for 4.5 ps, cooled it to 1400 K in 9 ps and then to 100 K, and relaxed it. r²SCAN in VASP at 420 eV (PAW, Γ point, dipole correction) then relaxed it for up to 12 steps, towards 0.12 eV/Å. Atoms tagged 0 stayed where the potentials put them, and those tagged 2 moved as one body. A threshold shift is the vacuum step of a blank, which is the same stack with a layer of HfO₂, less this stack's. The learned potential is poor for open 4f shells, so it melted Y in place of Eu, and only the DFT relaxation tells the two apart. There Eu is trivalent, with its 4f electrons held in the core, so their levels are left out of the gap. Our DFT code has no PAW file of Eu, Gd or Yb with 4f in the core, so VASP calculated these cells. The undoped ones are our DFT code's.", "check_against_measurements": "This method missed its check: for six elements, differences between mean shifts were 0.32 V off, where 0.25 was allowed and predicting no change gives 0.44. That supports a large change's direction, and not its size. The other quantities are unchecked. No measured shift was compared for Eu. No measured shift was compared for U.", "limits": "There is no silicon channel, gate metal or fixed charge, and the layer was put at the interface by hand. The potentials have no explicit long-range electrostatics. PET-MAD's energies favour large dipoles more than r²SCAN's do, so it probably exaggerates differences between layers. The slab's free faces can set its gap. The melt's height is fixed by an assumed volume for each oxide, which the added thickness mostly repeats.", "note": "This is one small glass. Its step scatters from glass to glass by 0.6 to 1.2 V, depending on the layer, so only the mean of many is a prediction. A state's shares are of its weight inside VASP's PAW spheres, and another division would give other shares.", "zero_of_the_shifts": "The blank only adds HfO₂ to HfO₂, which should shift nothing, yet its vacuum step lies 0.26 ± 0.05 V from that of the stack with no layer, for an unknown cause. So the zero of these shifts is unsure by about that much, and those from the blank were mostly more negative than the measured ones.", "threshold_shift_of_all_cells_V": {"mean": -0.337, "standard_error": 0.071, "cells": 123, "mean_from_the_stack_with_no_layer": -0.099}, "r2SCAN": {"vacuum_step_hafnia_less_silica_eV": -0.551, "slab_gap_eV": 0.805, "highest_filled_state_shares": {"O": 0.95, "Si": 0.0, "Hf": 0.05, "Eu": 0.0, "U": 0.0}, "lowest_empty_state_shares": {"O": 0.03, "Si": 0.0, "Hf": 0.0, "Eu": 0.0, "U": 0.96}, "threshold_shift_V": -0.871, "largest_force_left_eV_per_angstrom": 0.184, "dopants": {"Eu": {"effective_coordination_number": 5.64, "oxygen_bond_angstrom": 2.337, "share_of_its_oxygens_on_Si": 0.45, "share_of_its_oxygens_on_Hf": 0.59}, "U": {"effective_coordination_number": 4.36, "oxygen_bond_angstrom": 2.033, "share_of_its_oxygens_on_Si": 0.5, "share_of_its_oxygens_on_Hf": 0.2}}, "Si_O_Si_bridges": 40, "oxygens_on_one_Si": 16, "O_O_bonds": 0}, "structure_from_the_learned_potentials": {"cell_angstrom": [10.5, 10.5, 30.0], "elements": "O O Si O O O O O O Si Si O Si Si Si O O O Si O O O Si O O O Si Si O O Si O O O Si O Si O O Si O O O O O Si O Si O Si Si O O Si Si Si O O O O O Si O O O O Si Si O O O O Hf Hf O Hf O O Hf O Hf O O Hf Hf O Hf O Hf O O O O O O Hf O O O O O Hf O Hf O O Hf Hf O O Hf O O O O O O O O O Hf O O O O Hf O O Hf Hf Hf O O Hf O Hf Hf O O O O O Hf O Eu O Eu O O Eu U O O Eu Eu O O O O O O Eu O U O O O", "tags": "10000100011111010100010000011110100100011101110110011100100100010010101011121212111122212122221111112211112121212221212212112212111122222222112211111111111111111111111", "positions_angstrom": [[5.065, 4.095, 10.394], [2.27, 1.735, 8.634], [4.449, 5.534, 6.436], [8.019, 7.15, 5.444], [8.524, 3.012, 6.668], [1.127, 7.746, 10.872], [5.318, 6.712, 5.695], [0.569, 9.319, 8.884], [6.514, 10.289, 7.934], [2.926, 0.784, 9.743], [3.154, 6.362, 12.386], [5.858, 8.584, 10.008], [1.691, 7.72, 14.942], [1.439, 2.87, 12.378], [6.81, 8.898, 8.751], [5.582, 4.338, 15.295], [5.598, 1.404, 6.071], [8.326, 9.055, 9.373], [6.651, 0.181, 6.336], [6.735, 7.722, 7.641], [9.37, 0.597, 8.087], [3.104, 3.086, 12.133], [8.494, 4.187, 7.781], [1.124, 5.967, 8.559], [9.398, 8.479, 7.134], [2.342, 7.92, 7.412], [1.857, 1.486, 7.046], [9.845, 3.725, 10.46], [4.223, 1.484, 10.401], [4.066, 5.548, 13.501], [7.185, 4.313, 15.105], [7.057, 4.287, 8.481], [7.255, 7.82, 14.362], [2.818, 5.676, 6.342], [5.484, 4.293, 8.826], [0.648, 6.678, 15.532], [4.62, 2.615, 6.569], [8.17, 0.663, 5.899], [8.886, 5.684, 7.364], [5.675, 7.975, 11.49], [0.7, 2.91, 10.937], [6.902, 6.941, 11.856], [1.88, 10.378, 6.814], [4.226, 7.267, 11.569], [10.243, 5.324, 10.658], [1.068, 6.235, 10.282], [4.791, 5.529, 8.031], [4.492, 5.545, 15.09], [9.299, 6.944, 13.379], [1.972, 9.331, 8.047], [1.638, 6.504, 7.093], [7.774, 2.825, 14.871], [8.662, 3.125, 11.408], [7.698, 6.69, 13.244], [9.27, 1.555, 6.764], [6.573, 7.714, 6.022], [3.196, 9.854, 13.063], [0.367, 1.914, 6.487], [4.869, 4.063, 5.836], [5.504, 2.443, 12.473], [4.868, 2.918, 8.17], [9.285, 6.987, 6.482], [3.149, 9.836, 9.039], [7.511, 5.118, 13.683], [9.59, 3.572, 8.809], [6.321, 9.27, 5.549], [4.498, 2.838, 11.277], [9.541, 9.507, 8.39], [1.817, 0.442, 10.851], [3.066, 2.214, 6.249], [2.32, 5.573, 11.228], [0.346, 6.641, 6.091], [3.957, 1.202, 17.27], [8.63, 10.099, 20.297], [9.962, 8.539, 20.292], [3.116, 0.751, 23.019], [6.821, 0.569, 20.822], [8.366, 9.843, 22.54], [4.726, 4.7, 20.346], [6.614, 7.438, 24.554], [1.528, 1.85, 19.998], [2.728, 3.47, 20.513], [0.772, 9.034, 14.506], [5.156, 9.131, 20.002], [10.115, 5.999, 23.03], [3.112, 4.624, 24.504], [8.369, 3.334, 24.127], [4.144, 4.982, 18.441], [4.867, 8.586, 24.125], [6.552, 5.885, 20.838], [1.367, 7.115, 22.738], [4.864, 1.869, 22.734], [4.866, 7.117, 22.736], [3.113, 9.875, 24.487], [8.087, 0.287, 18.49], [8.34, 6.833, 20.404], [8.082, 2.984, 18.312], [3.18, 8.487, 19.789], [6.134, 9.398, 16.31], [5.731, 0.565, 14.336], [10.114, 7.437, 24.553], [3.116, 5.998, 23.03], [7.235, 8.524, 20.25], [1.427, 5.035, 20.391], [5.249, 6.879, 15.663], [10.267, 0.748, 20.89], [6.615, 6.001, 23.028], [1.466, 9.407, 20.411], [10.119, 2.184, 24.547], [2.765, 0.551, 20.948], [8.366, 8.588, 24.125], [5.649, 3.041, 20.095], [8.371, 4.593, 22.548], [1.37, 1.868, 22.728], [1.361, 9.84, 22.54], [4.915, 0.234, 18.913], [6.618, 9.88, 24.497], [1.627, 5.655, 18.459], [4.871, 9.841, 22.541], [10.12, 4.627, 24.505], [9.189, 8.897, 14.387], [3.116, 2.181, 24.554], [2.556, 2.287, 18.253], [0.301, 3.987, 16.623], [4.861, 4.591, 22.548], [4.865, 3.334, 24.129], [8.718, 8.929, 16.28], [6.616, 4.627, 24.498], [6.61, 1.726, 19.093], [2.312, 4.054, 17.246], [9.404, 4.326, 18.087], [3.138, 5.989, 20.935], [8.364, 7.118, 22.736], [10.118, 0.749, 23.021], [6.616, 2.187, 24.55], [1.366, 8.584, 24.125], [6.616, 0.752, 23.022], [3.118, 7.435, 24.556], [10.115, 9.878, 24.496], [8.367, 1.868, 22.734], [10.113, 5.902, 20.916], [0.235, 3.516, 19.453], [1.368, 3.333, 24.126], [1.366, 4.589, 22.545], [10.144, 5.074, 14.653], [10.026, 9.629, 12.3], [7.17, 7.422, 16.92], [8.436, 0.216, 14.189], [3.16, 5.379, 15.984], [3.469, 7.028, 17.867], [1.387, 9.615, 12.349], [2.933, 8.092, 15.874], [0.903, 3.998, 13.384], [7.629, 0.618, 16.252], [7.585, 1.892, 12.884], [2.207, 7.293, 13.386], [5.868, 1.754, 17.146], [1.305, 0.087, 18.914], [1.51, 1.456, 13.215], [5.698, 9.105, 12.64], [8.505, 6.162, 18.541], [3.656, 1.682, 14.031], [3.336, 2.686, 15.926], [5.043, 9.223, 14.675], [5.434, 7.851, 18.481], [8.13, 5.137, 16.158], [3.646, 0.063, 15.69]]}, "structure_after_r2SCAN": {"cell_angstrom": [10.5, 10.5, 30.0], "elements": "O O Si O O O O O O Si Si O Si Si Si O O O Si O O O Si O O O Si Si O O Si O O O Si O Si O O Si O O O O O Si O Si O Si Si O O Si Si Si O O O O O Si O O O O Si Si O O O O Hf Hf O Hf O O Hf O Hf O O Hf Hf O Hf O Hf O O O O O O Hf O O O O O Hf O Hf O O Hf Hf O O Hf O O O O O O O O O Hf O O O O Hf O O Hf Hf Hf O O Hf O Hf Hf O O O O O Hf O Eu O Eu O O Eu U O O Eu Eu O O O O O O Eu O U O O O", "tags": "10000100011111010100010000011110100100011101110110011100100100010010101011121212111122212122221111112211112121212221212212112212111122222222112211111111111111111111111", "positions_angstrom": [[5.064, 4.107, 10.385], [2.27, 1.735, 8.634], [4.449, 5.534, 6.436], [8.019, 7.15, 5.444], [8.524, 3.012, 6.668], [1.088, 7.71, 10.829], [5.318, 6.712, 5.695], [0.569, 9.319, 8.884], [6.514, 10.289, 7.934], [2.966, 0.789, 9.717], [3.093, 6.278, 12.238], [5.804, 8.612, 9.957], [1.59, 7.63, 14.79], [1.426, 2.78, 12.267], [6.81, 8.898, 8.751], [5.447, 4.235, 15.101], [5.598, 1.404, 6.071], [8.322, 9.062, 9.38], [6.651, 0.181, 6.336], [6.735, 7.722, 7.641], [9.37, 0.597, 8.087], [3.075, 2.995, 11.984], [8.494, 4.187, 7.781], [1.124, 5.967, 8.559], [9.398, 8.479, 7.134], [2.342, 7.92, 7.412], [1.857, 1.486, 7.046], [9.838, 3.709, 10.434], [4.303, 1.455, 10.319], [4.028, 5.411, 13.263], [7.047, 4.193, 14.868], [7.057, 4.287, 8.481], [7.17, 7.737, 14.232], [2.818, 5.676, 6.342], [5.484, 4.293, 8.826], [0.466, 6.661, 15.359], [4.62, 2.615, 6.569], [8.17, 0.663, 5.899], [8.886, 5.684, 7.364], [5.568, 7.905, 11.38], [0.682, 2.863, 10.835], [6.792, 6.868, 11.698], [1.88, 10.378, 6.814], [4.12, 7.211, 11.397], [10.187, 5.312, 10.647], [1.013, 6.198, 10.237], [4.791, 5.529, 8.031], [4.354, 5.44, 14.872], [9.2, 6.931, 13.156], [1.972, 9.331, 8.047], [1.638, 6.504, 7.093], [7.62, 2.702, 14.62], [8.664, 3.101, 11.367], [7.604, 6.638, 13.082], [9.27, 1.555, 6.764], [6.573, 7.714, 6.022], [3.134, 9.726, 12.991], [0.367, 1.914, 6.487], [4.869, 4.063, 5.836], [5.497, 2.402, 12.415], [4.868, 2.918, 8.17], [9.285, 6.987, 6.482], [3.149, 9.836, 9.039], [7.426, 5.064, 13.507], [9.59, 3.572, 8.809], [6.321, 9.27, 5.549], [4.514, 2.812, 11.214], [9.541, 9.507, 8.39], [1.874, 0.455, 10.836], [3.066, 2.214, 6.249], [2.26, 5.488, 11.097], [0.346, 6.641, 6.091], [3.613, 1.051, 17.137], [8.372, 9.856, 20.048], [9.785, 8.44, 19.945], [2.805, 0.606, 22.691], [6.421, 0.275, 20.526], [8.054, 9.698, 22.213], [4.345, 4.423, 20.085], [6.303, 7.293, 24.226], [1.215, 1.732, 19.706], [2.478, 3.343, 20.231], [0.695, 8.964, 14.317], [4.938, 9.059, 19.853], [9.804, 5.854, 22.703], [2.8, 4.48, 24.176], [8.058, 3.189, 23.799], [3.854, 4.777, 18.152], [4.556, 8.441, 23.797], [6.214, 5.709, 20.557], [1.056, 6.97, 22.41], [4.553, 1.725, 22.406], [4.555, 6.972, 22.408], [2.802, 9.73, 24.159], [7.774, 0.072, 18.298], [7.984, 6.546, 20.163], [7.887, 2.602, 17.765], [2.946, 8.438, 19.619], [5.967, 9.274, 16.158], [5.685, 0.388, 14.222], [9.803, 7.292, 24.225], [2.805, 5.853, 22.703], [7.031, 8.29, 19.959], [1.094, 4.899, 20.105], [5.101, 6.802, 15.383], [9.989, 0.582, 20.565], [6.304, 5.856, 22.7], [1.186, 9.323, 20.109], [9.808, 2.04, 24.219], [2.456, 0.468, 20.653], [8.055, 8.444, 23.798], [5.585, 2.968, 19.8], [8.06, 4.448, 22.22], [1.059, 1.724, 22.401], [1.05, 9.696, 22.212], [4.6, 0.122, 18.707], [6.307, 9.736, 24.169], [1.347, 5.507, 18.208], [4.56, 9.697, 22.213], [9.809, 4.482, 24.177], [9.105, 8.763, 14.344], [2.804, 2.037, 24.226], [2.246, 2.229, 18.009], [0.103, 3.889, 16.39], [4.55, 4.446, 22.22], [4.554, 3.189, 23.801], [8.615, 8.768, 16.187], [6.305, 4.483, 24.171], [6.309, 1.497, 18.831], [2.148, 3.975, 16.993], [9.123, 4.068, 17.764], [2.832, 5.851, 20.593], [8.053, 6.973, 22.408], [9.806, 0.605, 22.693], [6.304, 2.043, 24.222], [1.055, 8.44, 23.797], [6.304, 0.607, 22.694], [2.807, 7.29, 24.229], [9.804, 9.734, 24.168], [8.056, 1.724, 22.406], [9.83, 5.789, 20.628], [-0.096, 3.372, 19.227], [1.057, 3.189, 23.799], [1.055, 4.445, 22.218], [10.015, 4.978, 14.421], [9.987, 9.726, 12.077], [7.003, 7.282, 16.829], [8.415, 0.067, 14.07], [2.976, 5.28, 15.683], [3.179, 6.955, 17.797], [1.328, 9.564, 12.23], [2.805, 8.022, 15.747], [0.953, 3.942, 13.255], [7.485, 0.658, 16.088], [7.597, 1.656, 12.652], [2.174, 7.182, 13.28], [5.513, 1.615, 16.947], [1.108, 0.009, 18.575], [1.445, 1.371, 13.118], [5.575, 8.99, 12.57], [8.215, 5.848, 18.334], [3.678, 1.636, 13.909], [3.155, 2.576, 15.775], [4.887, 9.085, 14.566], [5.184, 7.767, 18.315], [7.983, 4.96, 15.959], [3.52, -0.066, 15.512]]}, "run_times": ["melt and quench of 2 cells with the learned potential PET-MAD, 64 runs (167 atoms): 3,577 to 6,317 s each on 4 vCPUs (AMD EPYC, Intel Xeon).", "r²SCAN relaxation in VASP, 128 runs (167 atoms): 1,064 to 16,756 s each on 16 vCPUs (AMD EPYC, Intel Xeon).", "HSE06 single point in VASP, 4 runs (167 atoms): 1,799 to 2,546 s each on 16 vCPUs (AMD EPYC)."]}